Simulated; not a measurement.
{"formula": "NaGa(SeO3)2", "space_group": "Pnma", "property": "Bader charges", "method": {"name": "r²SCAN, with Bader's analysis of the density", "program": "our DFT code", "known_error": "In our tests on over 100 crystals, our DFT code's and VASP's mean charges of an element differed by 0.01 e in the median, and by about 0.3 e at most, in perchlorates, where our DFT code's match a calculation with all the electrons."}, "notes": ["A Bader charge is not an oxidation state: in a salt it's usually smaller, and in an alloy it also counts how the atoms share the space.", "Our own script averages the atoms' charges, and gives any maximum of the density on a bond between two like atoms of a non-metal or metalloid to those atoms.", "The remaining notes are on the crystal's structure and ground state.", "The gap in r²SCAN is typically 20 to 30% too narrow, by our tests."], "values": {"mean_charges_e": {"Na": 0.91, "Ga": 2.08, "Se": 2.08, "O": -1.19}, "mean_basin_volumes_Å3": {"Na": 9.2, "Ga": 7.0, "Se": 14.6, "O": 14.1}}, "structure": {"cell": {"a": 12.47, "b": 5.321, "c": 7.828}, "sites": [["Na", "4c", 0.1119, 0.25, 0.013], ["Ga", "4c", 0.3985, 0.25, 0.2004], ["Se", "4c", 0.2065, 0.25, 0.4892], ["Se", "4c", 0.4332, 0.25, 0.7899], ["O", "4c", 0.339, 0.25, 0.4338], ["O", "4c", 0.4813, 0.25, 0.992], ["O", "8d", 0.002, 0.0062, 0.8001], ["O", "8d", 0.2115, -0.0002, 0.6259]], "relaxed_in": "r²SCAN", "starting_structure": "a measured one from the Crystallography Open Database"}, "ground_state": {"method": "r²SCAN", "program": "our DFT code", "energy_above_hull_meV_per_atom": 0, "magnetic_order": "none"}, "run_times": {"this_property": ["Our DFT code, r²SCAN single point with Bader charges (40 atoms, 105 k-points): 25 s on 16 vCPUs (AMD EPYC)."]}}